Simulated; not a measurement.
{"material": "amorphous HfSiO₄", "defect": "interstitial Fe", "method": "These results are calculated by density functional theory, in the hybrid HSE06 unless a key names another functional. The film is modelled by 6 periodic cells, with no surface, which were chosen from 8 for a low energy, a wide gap and few dangling bonds. First the learned potential PET-MAD-S 1.6 quenched them from the melt at about 70 K/ps, with springs to keep hot anions from pairing. r²SCAN then aged each by keeping whichever of over 100 local disturbances lowered it, and r²SCAN+rVV10 relaxed it to zero stress. Plain r²SCAN then relaxed its atoms once more. Each site is a random hollow of a cell. The film only relaxes about the defect, and isn't melted or annealed with it, so an impurity that was there during growth may be bonded otherwise. The search can move the defect by a bond or more, and to another place at each charge. Our plane-wave PAW DFT code relaxed each charge at fixed volume and spin, first in r²SCAN (500 eV) from distorted starts and from the neighbouring charges' structures, and then in HSE06 (450 eV) from the best of those, at Γ. Spin–orbit coupling and zero-point motion are left out. Charged cells have Kumagai and Oba's correction, and vertical levels that of Gake et al., both in our own code, with the film's dielectric constants from perturbation theory in r²SCAN, at Γ in one to three of its cells.", "known_error": "In our tests, mostly on vacancies, H and main-group guests in oxides and nitrides, a site's thermodynamic level in HSE06 moved by 0.05 eV in VASP at the same structures (root mean square), by 0.2 in a cell four times as large, and by 0.2 with 60% more starts, which moved a mean of six sites by 0.1. Most hardly moved, and a few by 1 eV or more. Those starts moved HSE06's vertical levels by 0.4 eV, and formation energies in both HSE06 and r²SCAN by 0.2, apart from two sites in Si₃N₄. Where we compared them, HSE06's gaps of such cells lay from about 1.5 eV under measured ones (SiO₂ and AlN) to about 1 over (Nb₂O₅), so whether a level near an edge is in a real film's gap isn't settled.", "check_against_measurements": "In HSE06, eleven vertical levels in amorphous oxides were 0.9 eV from measured absorption, photoemission and detrapping energies (root mean square), which misses our bar of 0.6, though an absorption also has the attraction that these leave out. The error in a change was 1.2 eV, against 2.1 for predicting none. HSE06's thermodynamic levels in two silicate glasses failed against redox potentials in melts: under 80% of pairs were in order, and changes were worse than predicting none. A melt compensates each charge and these cells don't, and the errors follow the defect's charge, by about 1 eV for each unit.", "definitions": "A level is the Fermi level at which two relaxed charges are equal in energy, whatever barrier lies between them. A vertical level keeps the atoms of its first charge, and has no attraction between electron and hole. Each method's edges are its own highest filled and lowest empty levels of the same cell with nothing added. They can be tail states, and they and the film's own traps can lie on the miscoordinated atoms that a fast quench leaves. U is the level at which a charge gains an electron less that at which it loses one. It is given only at sites where every carrier is on or beside the defect, and the spin on the Fe changes in both steps with no bond between anions made or broken, so its mean needn't be the difference of the mean levels. A carrier counts as spread if under about half of it lies in a sphere of 15 atoms' volume. So small a cell can't hold a shallow, hydrogen-like state. A state with no unpaired electron is spin-restricted. Each method has its own state of each charge, which is the lowest that it found, except that one with a spread carrier has to be 0.7 eV lower to count, and one with a carrier trapped elsewhere 0.5 eV. Charges that weren't tried can be lower, as the film itself can trap further carriers. A bond is any contact within 0.45 Å of the covalent radii's sum that no third atom bridges at over 80°. Formation energies have the Fermi level at the method's own valence edge, and exchange atoms with bcc Fe. They leave out what the glass itself gained, where undoing the defect shows a gain. If the Fe held all the change, its formal valence would be the charge. An atom's spin or share is that in its Voronoi cell.", "charges_tried": ["+3", "+2", "+1", "0"], "charges_left_out_as_too_large_for_the_cell": ["+4"], "site": "3 of 6", "place_angstrom": [3.58, 4.12, 1.15], "the_host_cells_atoms_by_number_of_bonds_in_r2scan": {"Hf": {"5": 3, "6": 9, "7": 6}, "O": {"2": 35, "3": 35, "4": 2}, "Si": {"4": 18}}, "structure_before_relaxing_made_from_the_r2scan_host": {"lattice_angstrom": [[11.518, -0.113, 0.34], [-0.113, 11.461, 0.199], [0.34, 0.199, 11.289]], "positions_angstrom": {"Hf1": [7.66, 9.2, 2.18], "Hf2": [6.88, 6.23, 3.73], "Hf3": [9.66, 10.24, 7.6], "Hf4": [7.88, 3.55, 4.8], "Hf5": [10.28, 5.76, 9.98], "Hf6": [1.87, 8.16, 2.47], "Hf7": [10.61, 1.58, 5.61], "Hf8": [9.3, 8.92, 10.45], "Hf9": [7.27, 6.75, 11.38], "Hf10": [7.3, 0.22, 5.04], "Hf11": [2.53, 3.62, 5.85], "Hf12": [1.2, 1.51, 1.29], "Hf13": [2.42, 6.29, 8.42], "Hf14": [11.29, 7.45, 7.28], "Hf15": [5.84, 5.38, 6.86], "Hf16": [1.48, 0.86, 7.5], "Hf17": [9.59, 0.59, 2.69], "Hf18": [4.98, 1.98, 6.75], "O19": [6.54, 9.59, 6.0], "O20": [5.34, 0.03, 6.17], "O21": [5.98, 5.49, 8.83], "O22": [7.21, 1.67, 10.68], "O23": [5.86, 9.75, 2.57], "O24": [10.62, 7.07, 11.47], "O25": [10.53, 7.1, 2.91], "O26": [0.44, 6.56, 8.76], "O27": [6.72, 6.99, 5.91], "O28": [11.37, 9.42, 6.47], "O29": [9.76, 3.47, 5.84], "O30": [6.53, 2.09, 5.36], "O31": [7.47, 4.14, 2.76], "O32": [2.27, 10.68, 8.38], "O33": [4.5, 3.94, 6.6], "O34": [4.78, 9.69, 8.24], "O35": [9.92, 5.5, 7.9], "O36": [4.1, 11.14, 3.84], "O37": [10.92, 6.75, 5.5], "O38": [9.6, 9.0, 1.24], "O39": [0.94, 3.48, 1.36], "O40": [8.79, 10.44, 9.35], "O41": [4.07, 6.64, 6.83], "O42": [8.59, 7.06, 9.86], "O43": [3.47, 5.2, 9.66], "O44": [3.64, 10.18, 10.57], "O45": [4.86, 0.98, 9.79], "O46": [3.94, 9.11, 5.83], "O47": [4.98, 6.28, 3.23], "O48": [0.95, 9.36, 3.75], "O49": [2.9, 8.11, 9.14], "O50": [2.88, 7.24, 4.4], "O51": [5.47, 6.03, 11.29], "O52": [6.28, 4.71, 4.91], "O53": [9.72, 2.86, 8.24], "O54": [4.51, 0.02, 1.01], "O55": [0.67, 8.42, 0.95], "O56": [7.76, 8.18, 4.07], "O57": [0.88, 2.35, 5.79], "O58": [3.36, 9.27, 2.07], "O59": [7.47, 6.99, 1.95], "O60": [11.11, 0.34, 1.5], "O61": [1.78, 7.71, 6.72], "O62": [3.01, 4.6, 4.2], "O63": [3.63, 1.87, 4.95], "O64": [3.06, 2.02, 7.4], "O65": [8.87, 5.54, 4.36], "O66": [5.37, 3.51, 10.48], "O67": [1.83, 4.95, 7.04], "O68": [8.08, 4.77, 0.2], "O69": [8.18, 10.69, 3.71], "O70": [2.5, 6.3, 2.16], "O71": [0.56, 1.94, 8.87], "O72": [9.82, 1.42, 10.4], "O73": [8.67, 0.18, 6.36], "O74": [10.49, 8.63, 8.75], "O75": [10.81, 3.91, 10.33], "O76": [2.63, 1.03, 11.13], "O77": [8.84, 8.62, 6.59], "O78": [10.95, 2.26, 3.45], "O79": [10.83, 11.32, 4.65], "O80": [7.52, 8.84, 11.43], "O81": [8.19, 11.25, 1.25], "O82": [11.07, 0.33, 7.19], "O83": [8.67, 1.66, 4.22], "O84": [1.79, 11.28, 5.4], "O85": [9.98, 4.26, 1.9], "O86": [8.54, 2.22, 1.32], "O87": [6.26, 2.34, 8.23], "O88": [11.47, 4.84, 3.86], "O89": [7.74, 4.32, 6.9], "O90": [2.12, 1.01, 2.9], "Si91": [3.19, 7.68, 5.93], "Si92": [7.57, 8.34, 5.68], "Si93": [10.4, 6.05, 4.17], "Si94": [11.27, 3.71, 2.73], "Si95": [9.3, 4.13, 7.3], "Si96": [10.69, 7.78, 1.45], "Si97": [8.47, 3.89, 1.51], "Si98": [5.95, 2.17, 9.79], "Si99": [3.33, 9.64, 9.08], "Si100": [4.42, 10.41, 2.42], "Si101": [5.05, 9.92, 6.68], "Si102": [5.02, 5.05, 10.07], "Si103": [3.41, 5.94, 3.43], "Si104": [0.46, 10.37, 4.87], "Si105": [4.0, 0.22, 10.91], "Si106": [8.57, 1.3, 11.39], "Si107": [2.99, 0.63, 4.18], "Si108": [10.66, 2.5, 9.55], "Fe109": [3.58, 4.12, 1.15]}}, "gap_in_hse06_ev": 6.04, "gap_in_r2scan_ev": 4.88, "levels": [{"charges": "+3/+2", "above_valence_edge_in_hse06_ev": 1.12, "below_conduction_edge_in_hse06_ev": 4.92, "above_valence_edge_in_r2scan_ev": 0.68}, {"charges": "+2/+1", "above_valence_edge_in_hse06_ev": 4.17, "below_conduction_edge_in_hse06_ev": 1.87, "above_valence_edge_in_r2scan_ev": 3.18}, {"charges": "+1/0", "above_valence_edge_in_hse06_ev": 5.06, "below_conduction_edge_in_hse06_ev": 0.97, "above_valence_edge_in_r2scan_ev": 4.29}], "vertical_levels": [{"from_charge": "+3", "to_charge": "+2", "above_valence_edge_in_hse06_ev": 2.63, "below_conduction_edge_in_hse06_ev": 3.41}, {"from_charge": "+2", "to_charge": "+3", "above_valence_edge_in_hse06_ev": -0.93, "below_conduction_edge_in_hse06_ev": 6.97, "notes_on_hse06": ["Here it lies within the valence band."]}, {"from_charge": "+2", "to_charge": "+1", "above_valence_edge_in_hse06_ev": 5.13, "below_conduction_edge_in_hse06_ev": 0.91}, {"from_charge": "+1", "to_charge": "+2", "above_valence_edge_in_hse06_ev": 3.02, "below_conduction_edge_in_hse06_ev": 3.02}, {"from_charge": "0", "to_charge": "+1", "above_valence_edge_in_hse06_ev": 3.35, "below_conduction_edge_in_hse06_ev": 2.69}], "u_by_charge_in_hse06_ev": {"+2": 3.05, "+1": 0.9}, "states_in_hse06": [{"charge": "+3", "unpaired_electrons": 5, "carriers": "on or beside the defect", "lowest_of_the_charges_tried_at_fermi_levels": "below 1.12 eV", "formation_energy_in_r2scan_ev": -5.17, "correction_included_in_hse06_ev": 2.17, "bonds_of_the_added_Fe": "O at 1.87, O at 1.90, O at 1.92, O at 2.02 Å", "atoms_with_most_spin": [{"atom": "Fe109", "spin": 4.3}, {"atom": "O43", "spin": 0.18, "from_the_added_atom_angstrom": 1.9, "bonds": "Si at 1.68, Fe at 1.87, Hf at 2.33 Å"}, {"atom": "O70", "spin": 0.16, "from_the_added_atom_angstrom": 1.9, "bonds": "Si at 1.68, Fe at 1.90, Hf at 2.22 Å"}, {"atom": "O39", "spin": 0.15, "from_the_added_atom_angstrom": 1.9, "bonds": "Si at 1.66, Fe at 1.92, Hf at 2.27 Å"}], "unpaired_electrons_tried_in_either_method": [1, 3, 5], "starts": {"HSE06": 1, "r²SCAN": 16}, "largest_force_ev_per_angstrom": 0.045, "relaxed_positions_of_atoms_that_moved_over_0.15_angstrom": {"Hf5": [10.62, 5.76, 9.95], "Hf6": [1.93, 8.34, 2.58], "Hf7": [10.48, 1.55, 5.89], "Hf13": [2.73, 6.29, 8.31], "O21": [4.79, 5.48, 8.71], "O24": [11.58, 6.38, 11.81], "O26": [0.67, 6.62, 8.7], "O31": [7.42, 4.01, 2.89], "O35": [10.04, 5.48, 7.98], "O38": [9.73, 8.55, 0.99], "O39": [0.9, 3.78, 1.21], "O41": [4.13, 6.62, 6.59], "O42": [8.94, 6.92, 10.25], "O43": [3.0, 5.35, 10.42], "O47": [4.92, 6.15, 3.17], "O48": [0.94, 9.54, 3.71], "O51": [5.46, 6.13, 11.16], "O53": [9.82, 2.8, 8.15], "O55": [0.82, 8.38, 1.0], "O60": [11.18, 0.12, 1.6], "O62": [2.82, 4.59, 4.15], "O66": [5.15, 3.57, 10.58], "O67": [1.97, 4.87, 7.17], "O68": [7.69, 4.54, 0.31], "O78": [11.0, 2.23, 3.03], "O79": [10.84, 11.46, 4.77], "O81": [8.25, 11.09, 1.11], "O82": [11.08, 0.26, 7.33], "O83": [8.8, 1.69, 4.3], "O85": [9.79, 4.23, 1.79], "O86": [8.44, 2.06, 1.4], "O87": [6.14, 2.57, 8.31], "O88": [11.35, 4.8, 3.77], "O89": [7.76, 4.44, 7.08], "Si91": [3.25, 7.71, 5.79], "Si94": [11.11, 3.77, 2.57], "Si96": [10.92, 7.55, 1.45], "Si97": [8.27, 3.73, 1.55], "Si98": [5.84, 2.26, 9.86], "Si102": [4.66, 5.07, 10.28], "Fe109": [1.52, 5.48, 0.57]}}, {"charge": "+2", "unpaired_electrons": 4, "carriers": "on or beside the defect", "lowest_of_the_charges_tried_at_fermi_levels": "above 1.12 eV and below 4.17 eV", "formation_energy_in_r2scan_ev": -4.49, "correction_included_in_hse06_ev": 1.15, "bonds_of_the_added_Fe": "O at 1.92, O at 1.95, O at 1.96 Å", "atoms_with_most_spin": [{"atom": "Fe109", "spin": 3.74}], "other_minima": [{"uncorrected_energy_over_this_in_hse06_ev": 0.23, "unpaired_electrons": 4}], "unpaired_electrons_tried_in_either_method": [0, 2, 4], "starts": {"HSE06": 2, "r²SCAN": 16}, "largest_force_ev_per_angstrom": 0.042, "relaxed_positions_of_atoms_that_moved_over_0.15_angstrom": {"Hf7": [10.49, 1.54, 5.9], "O21": [5.64, 5.5, 8.79], "O39": [1.05, 3.7, 1.2], "O43": [3.27, 5.26, 10.05], "O53": [9.85, 2.81, 8.07], "O60": [11.17, 0.1, 1.62], "O67": [1.91, 4.84, 7.16], "O75": [10.7, 3.95, 10.22], "O78": [10.97, 2.3, 2.94], "O79": [10.86, 11.47, 4.78], "O82": [11.07, 0.26, 7.38], "O83": [8.82, 1.67, 4.3], "O85": [9.98, 4.39, 1.67], "O88": [11.43, 4.84, 3.72], "Si94": [11.24, 3.82, 2.49], "Fe109": [2.28, 5.1, 0.61]}}, {"charge": "+1", "unpaired_electrons": 3, "carriers": "on or beside the defect", "lowest_of_the_charges_tried_at_fermi_levels": "above 4.17 eV and below 5.06 eV", "formation_energy_in_r2scan_ev": -1.31, "correction_included_in_hse06_ev": 0.38, "bonds_of_the_added_Fe": "O at 1.95, O at 2.05, O at 2.14 Å", "atoms_with_most_spin": [{"atom": "Fe109", "spin": 3.08}], "unpaired_electrons_tried_in_either_method": [1, 3, 5], "starts": {"HSE06": 2, "r²SCAN": 16}, "largest_force_ev_per_angstrom": 0.028, "relaxed_positions_of_atoms_that_moved_over_0.15_angstrom": {"Hf7": [10.51, 1.55, 5.81], "O39": [1.03, 3.67, 1.29], "O43": [3.43, 5.25, 9.91], "O53": [9.83, 2.78, 8.08], "O67": [1.9, 4.86, 7.18], "O78": [10.98, 2.3, 3.11], "O85": [10.0, 4.37, 1.75], "Si94": [11.26, 3.81, 2.59], "Fe109": [2.23, 5.05, 0.38]}}, {"charge": "0", "unpaired_electrons": 4, "carriers": "on or beside the defect", "lowest_of_the_charges_tried_at_fermi_levels": "above 5.06 eV", "formation_energy_in_r2scan_ev": 2.98, "bonds_of_the_added_Fe": "O at 2.03, O at 2.04, O at 2.33 Å", "atoms_with_most_spin": [{"atom": "Fe109", "spin": 3.69}], "other_minima": [{"uncorrected_energy_over_this_in_hse06_ev": -0.12, "unpaired_electrons": 4, "carriers": "some trapped elsewhere in the film"}, {"uncorrected_energy_over_this_in_hse06_ev": -0.03, "unpaired_electrons": 2, "carriers": "some trapped elsewhere in the film"}, {"uncorrected_energy_over_this_in_hse06_ev": 0.31, "unpaired_electrons": 2, "carriers": "some trapped elsewhere in the film"}, {"uncorrected_energy_over_this_in_hse06_ev": 0.42, "unpaired_electrons": 4}], "unpaired_electrons_tried_in_either_method": [0, 2, 4], "starts": {"HSE06": 5, "r²SCAN": 21}, "largest_force_ev_per_angstrom": 0.032, "relaxed_positions_of_atoms_that_moved_over_0.15_angstrom": {"Hf5": [10.41, 5.64, 10.08], "Hf7": [10.52, 1.59, 5.81], "Hf13": [2.15, 6.26, 8.72], "Hf14": [11.31, 7.66, 7.2], "O26": [0.19, 6.69, 8.53], "O28": [11.36, 9.52, 6.34], "O35": [9.7, 5.22, 8.18], "O39": [0.99, 3.65, 1.31], "O40": [8.61, 10.34, 9.32], "O41": [4.17, 6.59, 6.59], "O43": [3.47, 5.27, 9.99], "O48": [0.96, 9.52, 3.64], "O53": [9.78, 2.58, 8.07], "O67": [1.95, 4.86, 7.32], "O71": [0.57, 1.8, 8.93], "O72": [9.74, 1.24, 10.32], "O74": [10.63, 8.9, 8.77], "O75": [10.68, 3.69, 10.3], "O78": [10.98, 2.29, 3.19], "O79": [10.84, 11.48, 4.66], "O89": [7.66, 4.15, 6.89], "Si95": [9.21, 3.97, 7.36], "Si108": [10.63, 2.32, 9.49], "Fe109": [1.74, 5.17, 0.18]}}]}